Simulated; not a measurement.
{"formula": "CaPdZnSi2", "space_group": "I-4m2", "property": "phonon-limited electrical resistivity", "method": {"name": "Harmonic phonons and their coupling to the electrons by linear response in r²SCAN, without spin–orbit coupling, and then the Boltzmann equation, whose result our own script scales to the converged plasma energy", "program": "dft", "known_error": "In our tests it gave 0.35 to 1.6 times the measured resistivities of 37 compounds, and typically 0.85 times."}, "notes": ["The mesh of phonons stands for a supercell 12 Å wide. The electrons' smearing of 0.4 eV, with which the phonons were calculated, can hide a weak charge-density wave. For the sums over the Fermi surface, the phonons and their coupling were interpolated onto a much denser mesh.", "The resistivity that is given without an axis is the inverse of the conductivity's mean over directions, the mean free path is a mean too, and the plasma energy a root mean square.", "In our tests on 20 superconductors, λ in r²SCAN was typically 1.5 times the value inferred from experiment."], "caution": "Some of these results are doubtful; see the notes after them.", "values": {"resistivity_300K_microohm_cm": 11, "resistivity_by_axis_300K_microohm_cm": {"a": 12, "c": 9.7}, "resistivity_rise_300K_percent_per_K": 0.38, "resistivity_77K_microohm_cm": 1.6, "resistivity_of_8nm_wire_along_best_of_three_axes_300K_microohm_cm": 25, "current_weighted_mean_free_path_300K_nm": 14, "drude_lifetime_300K_fs": 16, "electronic_thermal_conductivity_by_wiedemann_franz_300K_W_per_m_K": 65, "plasma_energy_eV": 5.2, "plasma_energy_by_axis_eV": {"a": 5.1, "c": 5.5}, "root_mean_square_fermi_speed_1e6_m_per_s": 0.83, "states_of_both_spins_at_fermi_level_per_eV_per_atom": 0.26, "electron_phonon_coupling_lambda": 0.26, "transport_electron_phonon_coupling": 0.28, "phonon_energy_below_which_half_of_the_transport_coupling_lies_meV": 15, "phonon_energy_below_which_half_of_the_resistivity_at_77K_lies_meV": 13}, "structure": {"cell": {"a": 4.109, "c": 10.266}, "sites": [["Ca", "2a", 0, 0, 0], ["Pd", "2c", 0, 0.5, 0.25], ["Zn", "2d", 0, 0.5, 0.75], ["Si", "4e", 0, 0, 0.3859]], "relaxed_in": "r²SCAN", "starting_structure": "a calculated one from the Open Quantum Materials Database"}, "ground_state": {"method": "r²SCAN", "program": "dft", "energy_above_hull_meV_per_atom": 0, "magnetic_order": "none"}, "notes_on_the_results": {"notes": ["In μΩ cm, the resistivity is 1207 times the transport coupling, λ_tr, over the square of the plasma energy in eV, times 0.93 for how fully 300 K excites the phonons, and times 0.99 for the rest: the current favours the states that scatter least, and the bands change within kT of the Fermi level. The rise with temperature and the value at 77 K are by Ziman's formula, which at 77 K lay 10 to 80% above the full Boltzmann equation in our tests.", "The wire is a square one along c, the best of three directions at right angles, whose walls scatter every electron diffusely. Wires in other directions may differ: in our two tests on cubic metals, they gave up to 7% more in NiAl, and about twice as much in ReO₃.", "The mean free path isn't scaled to the converged plasma energy, and its convergence with the mesh for the Fermi surface wasn't checked. With an eighth of the points on the mesh for the Fermi surface, the resistivity comes out within 1%, and the wire's differs by under 1%. The full mesh's density of states is within 3% of the converged one. The phonons' own mesh wasn't refined. At q = (0.5, 0, 0.5) in the reciprocal axes of the cell that is given, where a distortion would double the primitive cell, the phonons are merely interpolated, so an instability there could be missed."]}, "run_times": {"this_property": ["r²SCAN single point, 2 runs (5 atoms): 7 s (128 k-points) and 17 s (972 k-points) on 4 vCPUs (Intel Xeon).", "r²SCAN relaxation (5 atoms, 512 k-points, 5 steps): 22 s on 4 vCPUs (Intel Xeon).", "r²SCAN DFPT electron–phonon coupling with its ground state, Boltzmann resistivity and Eliashberg equations (5 atoms, 432 k-points, 16-point q-mesh, 16,000-point fine k- and q-mesh): 81 min on 16 vCPUs (Intel Xeon).", "Together these used 22 vCPU-hours."]}}